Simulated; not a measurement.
{"formula": "Sc5Si3", "space_group": "P6_3/mcm", "property": "dilute substitutional solute", "of": {"solute": "In"}, "method": {"name": "r²SCAN supercell, relaxed in a fixed cell and corrected for its strain", "program": "dft", "known_error": "In pure non-magnetic metals, plain r²SCAN missed 22 measured heats of solution by 0.13 eV on average and up to 0.5, 32 changes of volume by 0.6 Å³ and up to 3.8, with transition metals' the worst, and 18 bindings with a vacancy by 0.07 eV and up to 0.2, and all three heats at saturation were 0.3 to 0.7 eV too high; no compound was checked."}, "notes": ["One atom of In took the place of one of Si or Sc in a supercell of 48 atoms that repeats every 9.8 Å, and the atoms were relaxed in the fixed cell. Each of three unlike sites was calculated.", "An element's sites are numbered in the order in which the structure lists them."], "caution": "The crystal's structure or ground state is in some doubt; see the notes after the results.", "structure": {"cell": {"a": 7.889, "c": 5.833}, "sites": [["Sc", "4d", "1/3", "2/3", 0], ["Sc", "6g", 0.2421, 0, 0.25], ["Si", "6g", 0.6058, 0, 0.25]], "relaxed_in": "r²SCAN", "starting_structure": "a calculated one from the Materials Project"}, "values": {"replaces": "Si", "heat_of_solution_from_its_element_eV": -0.9, "chemical_potential_of_the_replaced_atom_for_that_heat_from_its_element_eV": -2.16, "heat_of_solution_at_saturation_eV": 0.42, "change_of_volume_Å3_per_solute_atom": 10.7, "strongest_binding_with_a_neighbouring_vacancy_that_is_not_rare_at_that_chemical_potential_eV": 0.04, "that_vacancy_is_of": "Si"}, "ground_state": {"method": "r²SCAN", "program": "dft", "energy_above_hull_meV_per_atom": 0, "magnetic_order": "none"}, "notes_on_the_results": {"notes": ["Its heat of solution on Si is −0.90 eV, counted from tetragonal In (space group I4/mmm), so dissolving it gives off heat. That is for the growth of the host that favours the solute most, with a chemical potential, counted from the element at 0 K, of −2.16 eV for Si, in equilibrium with elemental Sc. The heat would be 0.63 eV on Sc2 and 0.99 eV on Sc1, in the growth that favours each. So those differences needn't be site preferences. The In prefers the site of Si to that of Sc2 by 2.16 eV where the host is grown poorest in Si, and the site of Si to that of Sc2 by 0.48 eV where it is poorest in Sc. At saturation the heat on Si is 0.42 eV, with chemical potentials, counted from the elements at 0 K, of −0.79 eV for In and −1.63 eV for Si, in equilibrium with solid ScIn from the Materials Project and solid Sc₂In from the Materials Project. The higher the heat at saturation, the less dissolves.", "With the In on Si, relaxing moves the nearest atoms: 9 Sc by 0.08 Å outwards on average. The In ends 0.05 Å off the site, and as nearest neighbours has 9 Sc at 2.82 to 3.22 Å and 2 Si at 3.27 Å. By the cell's stress and the host's bulk modulus, each atom of In would swell the crystal by 10.7 Å³, or 55% of a mean atom's volume. For the fixed cell's strain, 0.02 eV has been taken off its energy there. This state has no moments, and no run started with one on the solute.", "On Sc2 the In would change the volume by −1.4 Å³, and has 5 Si at 2.76 to 3.41 Å and 2 Sc at 3.13 Å. On Sc1 it would change the volume by +0.2 Å³, and has 8 Sc at 2.88 to 3.35 Å and 6 Si at 2.90 Å.", "Its binding energy with a vacancy of Si at 3.36 Å is 0.04 eV, so they attract. There the In, which is on Si, moves 0.12 Å towards the empty site. With other neighbours it is 0.21 eV for Sc2 at 2.72 Å, 0.09 eV for Sc1 at 2.83 Å, 0.01 eV for Sc2 at 3.15 Å and −0.06 eV for Sc2 at 2.87 Å. Each is counted from the solute and the vacancy in cells of their own, with every cell corrected for its strain. A lone vacancy takes 1.02 eV on Si, 2.69 eV on Sc1 and 3.27 eV on Sc2, in the growth for which the heat of solution is given. A kind that takes over 0.3 eV more than the cheapest is rare, and its binding doesn't count. The binding of 0.04 eV is counted from cells with net moments of 1.9 μB for the pair, 1.8 for the lone vacancy and 0.0 for the lone In, which the real crystal may lack.", "No site between the atoms was calculated. Each cell was relaxed again after the In, or a lone vacancy's neighbour, had been pushed 0.3 Å off its place, so that no symmetry could hold it. That gained no more than 0.02 eV. A lower form may still have been missed. Zero-point motion and the entropy of vibrations are left out.", "The remaining notes are on the crystal's structure and ground state.", "Learned potentials relaxed some other structures of this formula and put them higher, and DFT didn't calculate them, so one may still be lower."]}, "run_times": {"this_property": ["Choice of a supercell: 2 s on 16 vCPUs (AMD EPYC).", "r²SCAN single point (16 atoms, 525 k-points): 16 min on 4 vCPUs (AMD EPYC 7R43).", "r²SCAN single point, 24 runs: from 32 s (48 atoms, 3×3×3 k-mesh, spin-polarised) to 16 min (47 atoms, 175 k-points, spin-polarised) on 16 vCPUs (AMD EPYC), summing to 79 min.", "r²SCAN relaxation in a fixed cell, 39 runs (3×3×3 k-mesh): from 18 s (48 atoms, 5 steps) to 5.6 min (47 atoms, spin-polarised, 7 steps) on 16 vCPUs, summing to 57 min.", "Together these used 37 vCPU-hours.", "Its runs, timed or not, include those on the perfect crystal, but not any shared ones behind its elements' energies and its competing phases."]}}